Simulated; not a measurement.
{"formula": "Sr4CaRu3O12", "space_group": "Im-3m", "property": "relaxed structure and formation energy", "method": {"name": "r²SCAN", "program": "dft", "known_error": "On oxides and halides in our tests, it missed measured formation enthalpies by 0.07 eV per atom and volumes by 1% on average. Its competing phases and elements may have used any of our builds. Put on one zero, their energies agreed within 0.13 meV per atom in nine of ten, but about one magnetic run in fifty ended in another state."}, "notes": ["A learned potential took the relaxation's first steps, and DFT finished it. No distortion of lower symmetry was looked for, except any that an order of spins or orbitals brings, so the crystal may be unstable against one.", "The hull is built from a list of measured and predicted phases of these elements, in the same method. Most of those were relaxed by a learned potential and then loosely by DFT, which in a few left the potential's cell as it was.", "In our tests the cohesive energies of 22 transition metals missed by 0.4 eV per atom on average, and a compound carries its elements' errors in proportion.", "The states at the Fermi level are averaged over about 0.1 eV.", "A label such as O1 counts that element's sites, in the structure's order.", "The formation energy is relative to fcc Sr (ferromagnetic in r²SCAN, unlike the real metal; the moments lower that metal by about 8 meV per Sr atom), fcc Ca, hcp Ru and O₂ molecules.", "Our list of phases has no other structure of this formula, so none was compared.", "Without a U, r²SCAN can turn an insulating oxide or halide with moments into a metal.", "The calculation leaves out spin–orbit coupling, which is strong on Ru, and can change or remove the moments, and with them the order and any gap.", "r²SCAN can give a metal moments that are too large, or that the real one lacks, and can choose the wrong order."], "caution": "Some of these results are doubtful; see the notes after them.", "values": {"formation_energy_eV_per_atom": -2.201, "energy_above_hull_meV_per_atom": 82, "cohesive_energy_eV_per_atom": 5.31, "band_gap_eV": 0.0, "states_at_fermi_level_per_eV_per_atom": 0.15, "unenhanced_sommerfeld_coefficient_mJ_per_K2_per_mol_of_atoms": 0.35, "density_g_per_cm3": 5.66, "volume_Å3_per_atom": 12.99, "magnetic_order": "antiferromagnetic", "kind_of_order_is_decided_in_this_method": false, "net_moment_μB_per_formula_unit": 0.0, "dimensions_of_bonding": 3, "is_polar": false, "nearest_neighbours_Å": {"Ru–O": 1.87, "Ca–O": 2.15, "Sr–O": 2.84}, "neighbours": {"Sr": "12 O (6 at 2.84 and 6 at 2.85 Å) [SrO₁₂ cuboctahedron]", "Ca": "6 O at 2.15 Å [CaO₆ octahedron]", "Ru": "6 O (2 at 1.87 and 4 at 2.01 Å) [RuO₆ octahedron]", "O1": "2 Ru at 2.01 Å (180° apart) and 4 Sr at 2.84 Å", "O2": "1 Ru at 1.87 Å, 1 Ca at 2.15 Å and 4 Sr at 2.85 Å"}, "shortest_distances_of_other_pairs_Å": {"Sr–Ca": 3.48, "Sr–Ru": 3.48}, "lowest_mixture_of_other_formulas": [{"formula": "Sr3CaRu2O9", "space_group": "P2_1/c", "share_of_atoms": 0.75, "formation_energy_eV_per_atom": -2.361, "structure_is_from": "the Materials Project"}, {"formula": "SrRuO3", "space_group": "Pnma", "share_of_atoms": 0.25, "formation_energy_eV_per_atom": -2.052, "structure_is_from": "the Materials Project"}], "energy_above_that_mixture_meV_per_atom": 82}, "structure": {"cell": {"a": 8.04}, "sites": [["Sr", "8c", 0.25, 0.25, 0.25], ["Ca", "2a", 0, 0, 0], ["Ru", "6b", 0, 0.5, 0.5], ["O", "12d", 0.25, 0, 0.5], ["O", "12e", 0.267, 0, 0]], "relaxed_in": "r²SCAN", "before_relaxation": {"source": "a calculated one from the Alexandria database", "space_group": "Im-3m", "cell": {"a": 8.145}, "sites": [["Sr", "8c", 0.25, 0.25, 0.25], ["Ca", "2a", 0, 0, 0], ["Ru", "6b", 0, 0.5, 0.5], ["O", "12d", 0.25, 0, 0.5], ["O", "12e", 0.2665, 0, 0]]}}, "notes_on_the_results": {"notes": ["Through its 12 O, Sr shares faces with 6 Sr, 2 Ca and 6 Ru, and corners with 12 Sr. Through its 6 O, Ca shares faces with 8 Sr, and corners with 6 Ru. Through its 6 O, Ru shares faces with 8 Sr, and corners with 2 Ca and 4 Ru (Ru–O–Ru 180°).", "The magnetic order is undecided, since the lowest states are too close to rank with confidence.", "In its magnetic order, a distortion strains the crystal by up to 0.8% and shifts atoms by up to 0.03 Å, which is averaged out in the structure that is given. Before that averaging, 2/3 of Ru has 6 O (2 at 1.88 and 4 at 1.99 Å) and 1/3 has 6 O (2 at 1.86 and 4 at 2.05 Å)."]}, "run_times": {"relaxation_and_ground_state": ["The learned potential PET-MAD, first guess at the structure, which DFT may not use (20 atoms): 11 s on 4 vCPUs (AMD EPYC).", "r²SCAN single point, 5 runs (20 atoms): from 4 s (5×5×5 k-mesh, light settings) to 18 s (5×5×5 k-mesh, spin-polarised, light settings) on 4 vCPUs (AMD EPYC), summing to 57 s.", "r²SCAN single point, 8 runs (spin-polarised): from 6 s (40 atoms, 54 k-points, light settings) to 61 s (40 atoms, 180 k-points) on 16 vCPUs, summing to 2.1 min.", "r²SCAN relaxation, 3 runs (spin-polarised): from 13 s (20 atoms, 6×6×6 k-mesh, 7 steps) to 3.0 min (40 atoms, 5×5×5 k-mesh, 14 steps) on 16 vCPUs, summing to 3.5 min.", "r²SCAN single point with band energies (40 atoms, 180 k-points, bands at 54 k-points, spin-polarised): 1.9 min on 16 vCPUs (Intel Xeon).", "Together these used 2.1 vCPU-hours."]}}